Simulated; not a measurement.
{"formula": "Na2PbInBr5", "space_group": "Cmc2_1", "property": "Bader charges", "method": {"name": "r²SCAN+rVV10, with Bader's analysis of the density", "program": "our DFT code", "known_error": "In our tests on over 100 crystals, our DFT code's and VASP's mean charges of an element differed by 0.01 e in the median, and by about 0.3 e at most, in perchlorates, where our DFT code's match a calculation with all the electrons."}, "notes": ["Sites are numbered by element in the order of the structure's list, and are given only where an element's atoms differ by 0.05 e or more.", "A Bader charge is not an oxidation state: in a salt it's usually smaller, and in an alloy it also counts how the atoms share the space.", "Our own script averages the atoms' charges, and gives any maximum of the density on a bond between two like atoms of a non-metal or metalloid to those atoms.", "The values leave out spin–orbit coupling.", "The remaining notes are on the crystal's structure and ground state.", "Without spin–orbit coupling, the gap in r²SCAN+rVV10 of a halide of Tl or Pb is typically about 10% too narrow."], "structure": {"cell": {"a": 4.153, "b": 18.245, "c": 15.502}, "sites": [["Na", "4a", 0, 0.0184, 0], ["Na", "4a", 0, 0.1634, 0.417], ["Pb", "4a", 0, 0.2904, 0.6166], ["In", "4a", 0, 0.4179, 0.2458], ["Br", "4a", 0, 0.1241, 0.6033], ["Br", "4a", 0, 0.2056, 0.9686], ["Br", "4a", 0, 0.2299, 0.2517], ["Br", "4a", 0, 0.4496, 0.6271], ["Br", "4a", 0, 0.447, 0.8956]], "relaxed_in": "r²SCAN+rVV10", "starting_structure": "a calculated one from the Alexandria database"}, "values": {"mean_charges_e": {"Na": 0.88, "Pb": 1.18, "In": 0.72, "Br": -0.73}, "charges_of_unlike_sites_e": {"Br1": -0.71, "Br2": -0.72, "Br3": -0.66, "Br4": -0.71, "Br5": -0.85}, "mean_basin_volumes_Å3": {"Na": 10.2, "Pb": 24.7, "In": 36.5, "Br": 41.9}}, "ground_state": {"method": "r²SCAN+rVV10", "program": "our DFT code", "energy_above_hull_meV_per_atom": 80, "magnetic_order": "none"}, "run_times": {"this_property": ["Our DFT code, r²SCAN+rVV10 single point with Bader charges (18 atoms, 80 k-points): 21 s on 16 vCPUs (Intel Xeon)."]}}